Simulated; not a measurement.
{"formula": "Cu2ZnSnS4", "space_group": "P-42c", "property": "Mössbauer parameters", "of": {"nucleus": "119Sn"}, "method": {"name": "r²SCAN", "program": "dft", "known_error": "In our tests its isomer shifts missed 27 measured ones by 0.12 mm/s on average, and its splittings were typically a quarter off, and too large for tin(II)."}, "notes": ["The parameters are for atoms at rest. Velocities are for the γ ray of 23.87 keV. The splitting has the sign of eQVzz, for the excited level's tabulated quadrupole moment Q of −132 mb (Stone, IAEA, INDC(NDS)-0833, 2021).", "The isomer shift is against CaSnO₃ or SnO₂, from the density at the nucleus by a straight line that is fitted to the measured shifts of 27 sites. How well it ranks similar crystals hasn't been tested.", "Spin–orbit coupling is left out, which can move the gradients at and beside Sn. In our tests it moved some heavy elements' by next to nothing, and Bi's in Bi₂Se₃ by over half.", "The remaining notes are on the crystal's structure and ground state.", "r²SCAN puts Cu's and Ag's filled d levels too high, so such a compound's gap is typically 0.6 to 1.1 eV too narrow, and can close."], "structure": {"cell": {"a": 5.414, "c": 10.822}, "sites": [["Cu", "2b", 0.5, 0, 0.25], ["Cu", "2e", 0, 0, 0], ["Zn", "2f", 0.5, 0.5, 0], ["Sn", "2d", 0, 0.5, 0.25], ["S", "8n", 0.235, 0.2571, 0.6209]], "relaxed_in": "r²SCAN", "starting_structure": "a calculated one from the Open Quantum Materials Database"}, "values": {"sites": {"Sn": {"isomer_shift_mm_per_s": 1.63, "quadrupole_splitting_mm_per_s": -0.13, "Vzz_1e21_V_per_m2": 1.56, "asymmetry": 0.14, "Vzz_axis": "at right angles to c"}}}, "ground_state": {"method": "r²SCAN", "program": "dft", "energy_above_hull_meV_per_atom": 3, "magnetic_order": "none"}, "notes_on_the_results": {"notes": ["By Löwdin's projections, Sn's valence shell holds 1.25 s and 1.96 p electrons, of which the p orbital along the axis of Vzz holds 0.63 electrons, and the two across it 0.66 each on average. These counts move charge from anions to cations, so they compare only between sites with like neighbours, and to about 0.03 electron. In our tests an imbalance of under 0.2 electron followed the gradient poorly. In a few test crystals an s electron was worth about +3.6 mm/s of shift, and a p electron −0.4."]}, "run_times": {"this_property": ["r²SCAN single point with electric field gradients (16 atoms, 128 k-points): 36 s on 4 vCPUs (AMD EPYC).", "r²SCAN single point (16 atoms, 128 k-points): 50 s on 4 vCPUs (AMD EPYC).", "Together these used 5.7 vCPU-minutes."]}}